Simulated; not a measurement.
{"formula": "FePt2Au", "space_group": "P4/mmm", "property": "magnetic ground state among collinear orders", "method": {"name": "r²SCAN", "program": "dft", "known_error": "On metals of V to Ni other than oxides and halides in our tests, it told rightly whether a magnet has a net moment or is an antiferromagnet in 82 of 96, made strong magnets' net moments 14% too large on average, and gave moments to 13 of 22 that have no magnetic order. Its competing phases and elements may have used any of our builds. Put on one zero, their energies agreed within 0.13 meV per atom in nine of ten, but about one magnetic run in fifty ended in another state."}, "notes": ["The moments are spins alone, and a site's is that within a sphere whose radius is about 0.4 of its atom's shortest bond.", "The values with spin–orbit coupling rest on a further run, with no atom moved and the spins started along c. All the others leave it out.", "Moments that are too large can reverse the polarisation's sign, as they do in iron.", "r²SCAN puts the magnetic metals Cr, Fe and Co too low in energy beside many of their compounds, so one that has been made can seem unstable, most of all where that element is among its competing phases.", "In our tests r²SCAN made most magnetic metals' net moments too large, a few by over half. A weak moment can be several times too large, and even a large one may not be real."], "caution": "Some of these results are doubtful; see the notes after them.", "structure": {"cell": {"a": 2.851, "c": 7.509}, "sites": [["Fe", "1a", 0, 0, 0], ["Pt", "2h", 0.5, 0.5, 0.222], ["Au", "1b", 0, 0, 0.5]], "relaxed_in": "r²SCAN", "starting_structure": "a calculated one from the Alexandria database"}, "values": {"magnetic_order": "ferromagnetic", "kind_of_order_is_decided_in_this_method": true, "net_moment_μB_per_formula_unit": 4.07, "magnetisation_T": 0.78, "site_moments_μB": {"Fe": 3.43, "Pt": 0.37}, "spin_polarisation_at_fermi_level_percent": -35, "with_spin_orbit": {"sizes_of_spin_moments_μB": {"Fe": 3.41, "Pt": 0.36}, "net_spin_moment_μB_per_formula_unit": 4.03}, "without_it_on_the_same_k_points": {"sizes_of_spin_moments_μB": {"Fe": 3.43, "Pt": 0.38}, "net_spin_moment_μB_per_formula_unit": 4.09}, "list_of_orders": [{"order": "parallel spins", "energy_meV_per_magnetic_atom": 0}, {"order": "spins opposed in all of the Fe–Fe pairs at 2.83 Å and none at 7.60 Å", "energy_meV_per_magnetic_atom": 27}, {"order": "spins opposed in none of the Fe–Fe pairs at 2.83 Å and half at 7.60 Å", "energy_meV_per_magnetic_atom": 29}, {"order": "spins opposed in none of the Fe–Fe pairs at 2.83 Å and all at 7.60 Å", "energy_meV_per_magnetic_atom": 42}]}, "ground_state": {"method": "r²SCAN", "program": "dft", "energy_above_hull_meV_per_atom": 31}, "notes_on_the_results": {"notes": ["By their coarse meshes of k-points, the list's energies can be several meV off.", "The polarisation is averaged over about 0.1 eV, and is negative since it favours the minority spin.", "This is the lowest state found from 11 collinear starts. The list's distances and energies, per Fe, are from rougher runs with fewer k-points, on the structure relaxed from parallel spins. With the two compared states relaxed and with the full k-points, the best other state lies 15.4 meV per Fe higher. The list leaves out further states, from +63 up."]}}